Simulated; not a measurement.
{"formula": "ZnSnF4", "space_group": "P1", "property": "phonon spectrum", "method": {"name": "harmonic phonons by finite displacements in r²SCAN", "program": "The DFT code for the forces and phonopy 4.13 for the interpolation, with our own scripts for the force constants and sums", "known_error": "In our tests of r²SCAN on insulators without moments, the highest optical frequency at Γ, without any longitudinal shift, was typically 1.3% from the measured one (91 crystals) and the entropy at 298 K 1.2% (62), with nine in ten within about 6 and 4%, but one soft polar mode was 30% too low."}, "notes": ["The force constants are from frozen waves at 8 distinct wavevectors, on a superlattice that is at least 9 Å across.", "The LO–TO splitting is from Born charges and ε∞ found by perturbation theory with r²SCAN.", "The optical frequencies at Γ are without the shift of the longitudinal modes.", "The sums over the modes are given whether or not the crystal survives to each temperature, and leave out anharmonicity and thermal expansion.", "An instability between the calculated wavevectors could be missed, as could a weak one to a uniform strain.", "The Debye temperature is that of a Debye spectrum with the same mean frequency, and can lie far from the usual one, which rests on the sound waves.", "The dispersion's lines are in the reciprocal axes of the conventional cell, and run from Γ up to the wave that doubles the primitive cell. A point with * is interpolated, which is least sure for the lowest branches, and can make a real mode imaginary. At ζ = 0 the longitudinal modes have their shift for that direction. On a superlattice under 10 Å across, a low mode with * can be off by half or more, as one was in our test of HfVGe. Here the interpolation may well make the lowest modes too soft.", "Wavevectors q are in the reciprocal axes of the conventional cell.", "The values leave out spin–orbit coupling.", "The remaining notes are on the crystal's structure and ground state.", "The gap of a halide in r²SCAN is typically 25 to 35% too narrow, by our tests."], "caution": "Some of these results are doubtful; see the notes after them.", "structure": {"cell": {"a": 4.977, "b": 5.552, "c": 7.033, "alpha": 108.06, "beta": 107.65, "gamma": 90.79}, "sites": [["Zn", "1a", 0, 0, 0], ["Zn", "1a", 0.4938, 0.5338, 0.9866], ["Sn", "1a", 0.2299, 0.5837, 0.3873], ["Sn", "1a", 0.7767, 0.1784, 0.5705], ["F", "1a", 0.0343, 0.9417, 0.7019], ["F", "1a", 0.1507, 0.4289, 0.7158], ["F", "1a", 0.261, 0.7843, 0.129], ["F", "1a", 0.3115, 0.3084, 0.1062], ["F", "1a", 0.6678, 0.7489, 0.8743], ["F", "1a", 0.7358, 0.2587, 0.8878], ["F", "1a", 0.8146, 0.6658, 0.273], ["F", "1a", 0.9926, 0.2081, 0.2996]], "relaxed_in": "r²SCAN", "starting_structure": "a calculated one from the Alexandria database"}, "values": {"has_imaginary_modes": false, "highest_frequency_cm-1": 536, "optical_frequencies_at_gamma_cm-1": [49, 76, 77, 83, 94, 106, 110, 129, 142, 149, 164, 167, 178, 186, 197, 207, 215, 225, 238, 256, 260, 271, 276, 302, 315, 330, 348, 386, 393, 413, 450, 452, 514], "highest_longitudinal_frequency_at_gamma_cm-1": 529, "frequencies_at_zone_boundary_cm-1": {"q = (0, 0, 1/2)": [24, 32, 45, 51, 60, 70, 91, 104, 108, 113, 124, 138, 152, 162, 176, 188, 198, 201, 205, 209, 249, 252, 254, 267, 275, 293, 308, 320, 331, 377, 380, 395, 448, 452, 473, 515], "q = (1/2, 1/2, 1/2)": [40, 47, 61, 70, 80, 87, 100, 110, 115, 123, 133, 135, 145, 162, 163, 173, 193, 199, 208, 217, 236, 246, 247, 256, 274, 298, 312, 322, 339, 374, 388, 410, 421, 442, 462, 512], "q = (0, 1/2, 0)": [41, 53, 56, 60, 73, 80, 96, 108, 110, 127, 140, 140, 151, 162, 181, 191, 196, 201, 211, 215, 222, 240, 252, 265, 268, 289, 309, 320, 342, 366, 382, 407, 426, 434, 470, 521], "q = (1/2, 0, 1/2)": [41, 49, 60, 63, 69, 77, 88, 100, 108, 113, 131, 143, 150, 162, 167, 181, 192, 198, 209, 221, 238, 245, 258, 265, 282, 296, 303, 313, 329, 359, 375, 386, 399, 475, 485, 524], "q = (0, 1/2, 1/2)": [42, 51, 63, 66, 76, 76, 92, 101, 123, 126, 138, 147, 155, 172, 179, 184, 192, 203, 207, 220, 227, 239, 252, 263, 282, 288, 295, 325, 352, 363, 383, 403, 418, 439, 470, 521], "q = (1/2, 1/2, 0)": [45, 50, 52, 71, 78, 87, 98, 111, 115, 126, 133, 135, 138, 158, 165, 179, 181, 200, 211, 229, 236, 246, 249, 272, 276, 290, 302, 318, 330, 383, 392, 403, 417, 444, 467, 510], "q = (1/2, 0, 0)": [48, 53, 56, 60, 71, 79, 87, 94, 109, 117, 123, 129, 156, 168, 172, 181, 189, 197, 202, 218, 230, 245, 254, 265, 280, 289, 307, 320, 322, 360, 376, 387, 412, 448, 493, 536]}, "dispersion_cm-1": {"(ζ, 0, 0)": {"ζ = 0": [0, 0, 0, 50, 76, 78, 84, 95, 106, 110, 129, 143, 150, 164, 167, 182, 197, 199, 214, 217, 228, 243, 258, 262, 272, 276, 302, 325, 332, 350, 386, 393, 441, 450, 503, 528], "ζ = 1/4*": [26, 39, 48, 52, 71, 76, 87, 93, 106, 114, 128, 138, 154, 165, 170, 181, 192, 196, 207, 219, 235, 240, 252, 263, 276, 286, 306, 319, 326, 360, 376, 397, 412, 463, 492, 534], "ζ = 1/2": [48, 53, 56, 60, 71, 79, 87, 94, 109, 117, 123, 129, 156, 168, 172, 181, 189, 197, 202, 218, 230, 245, 254, 265, 280, 289, 307, 320, 322, 360, 376, 387, 412, 448, 493, 536]}, "(0, ζ, 0)": {"ζ = 0": [0, 0, 0, 50, 76, 79, 86, 94, 106, 110, 134, 143, 159, 164, 167, 181, 191, 197, 214, 217, 225, 241, 258, 260, 272, 281, 312, 316, 342, 358, 393, 411, 432, 451, 468, 516], "ζ = 1/4*": [26, 31, 47, 62, 69, 82, 90, 100, 110, 113, 134, 142, 158, 165, 173, 185, 194, 196, 211, 220, 224, 240, 254, 261, 269, 290, 310, 317, 341, 360, 385, 414, 430, 440, 469, 519], "ζ = 1/2": [41, 53, 56, 60, 73, 80, 96, 108, 110, 127, 140, 140, 151, 162, 181, 191, 196, 201, 211, 215, 222, 240, 252, 265, 268, 289, 309, 320, 342, 366, 382, 407, 426, 434, 470, 521]}, "(0, 0, ζ)": {"ζ = 0": [0, 0, 0, 52, 76, 77, 87, 96, 109, 111, 129, 144, 150, 166, 175, 185, 186, 197, 208, 221, 230, 253, 259, 264, 276, 287, 305, 330, 343, 376, 386, 394, 441, 450, 476, 514], "ζ = 1/4*": [14, 27, 32, 47, 65, 83, 87, 96, 109, 113, 126, 140, 151, 165, 177, 184, 192, 200, 206, 218, 234, 252, 259, 267, 276, 291, 304, 329, 335, 377, 383, 395, 444, 451, 475, 515], "ζ = 1/2": [24, 32, 45, 51, 60, 70, 91, 104, 108, 113, 124, 138, 152, 162, 176, 188, 198, 201, 205, 209, 249, 252, 254, 267, 275, 293, 308, 320, 331, 377, 380, 395, 448, 452, 473, 515]}}, "density_of_states": {"bin_width_cm-1": 40, "percent_of_modes": [3, 12, 11, 10, 12, 10, 10, 8, 4, 6, 5, 4, 2, 1]}, "mean_frequency_cm-1": 224, "mean_frequency_by_element_cm-1": {"Zn": 185, "Sn": 115, "F": 261}, "debye_temperature_of_the_mean_frequency_K": 430, "widest_gap_cm-1": 0, "zero_point_energy_meV_per_atom": 41.7, "vibrational_free_energy_meV_per_atom": {"50 K": 41, "100 K": 37, "200 K": 21, "298 K": -5, "600 K": -126, "1000 K": -345}, "vibrational_entropy_J_per_K_mol_atoms": {"50 K": 3.7, "100 K": 10.0, "200 K": 21.4, "298 K": 29.7, "600 K": 46.1, "1000 K": 58.5}, "isochoric_heat_capacity_J_per_K_mol_atoms": {"50 K": 6.1, "100 K": 12.7, "200 K": 19.6, "298 K": 22.1, "600 K": 24.2, "1000 K": 24.7}, "isochoric_specific_heat_at_298_K_J_per_g_K": 0.511, "mean_on_site_force_constant_N_per_m": {"Zn": 171, "Sn": 158, "F": 94}, "rms_displacement_along_one_axis_at_298_K_Å": null, "rms_displacement_along_one_axis_at_0_K_Å": null, "rms_displacement_by_axis_at_298_K_Å": null}, "ground_state": {"method": "r²SCAN", "program": "dft", "energy_above_hull_meV_per_atom": 35, "magnetic_order": "none"}, "notes_on_the_results": {"notes": ["No mode is imaginary at the wavevectors that were calculated. Between them the interpolation dips to 10i cm⁻¹ in a few modes, which is probably its own error. Calculated directly at q = (1/8, −1/8, 1/8), where it gave 8i, the lowest mode is 21 cm⁻¹.", "The zone's boundary is listed only where a wave doubles the cell. The softest mode there has 40% of its kinetic energy on F, 30% on Sn and 30% on Zn, and moves the atoms mostly along b. F moves furthest.", "The spectrum has no gap wider than 6 cm⁻¹.", "The displacements are unsettled and may be far off, and the sums at 50 to 200 K are less sure than the rest, since they rest on the longest waves, which the interpolation makes too soft.", "The remaining notes are on the crystal's structure and ground state.", "Another structure of this formula, one from Alexandria in space group P-1, lies 16 meV per atom below the crystal."]}, "run_times": {"this_property": ["r²SCAN single point, 326 runs: from 9 s (12 atoms, 64 k-points) to 34 s (24 atoms, 32 k-points) on 4 vCPUs, summing to 2.1 h.", "r²SCAN single point, 36 runs (96 atoms, 9 k-points): 27 to 46 s each on 16 vCPUs, summing to 20 min.", "r²SCAN DFPT permittivity and Born charges with their ground state (12 atoms, 48 k-points, further k-points of its own for the field's response): 18 s on 16 vCPUs (AMD EPYC).", "phonopy, phonon spectrum and thermal properties from given force constants (12 atoms): 19 s on 4 vCPUs (Intel Xeon).", "phonopy, phonon density of states from given force constants (12 atoms): 3 s on 4 vCPUs (AMD EPYC).", "phonopy, phonon dispersion from given force constants (12 atoms): 2 s on 4 vCPUs (AMD EPYC).", "Together these used 14 vCPU-hours."]}}